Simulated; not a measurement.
{"formula": "SrCdP2O7", "space_group": "P2_1/c", "property": "relaxed structure and formation energy", "method": {"name": "r²SCAN", "program": "dft", "known_error": "On oxides and halides in our tests, it missed measured formation enthalpies by 0.07 eV per atom and volumes by 1% on average. Its competing phases and elements may have used any of our builds. Put on one zero, their energies agreed within 0.13 meV per atom in nine of ten, but about one magnetic run in fifty ended in another state."}, "notes": ["A learned potential took the relaxation's first steps, and DFT finished it. No distortion of lower symmetry was looked for, except any that an order of spins or orbitals brings, so the crystal may be unstable against one.", "The hull is built from a list of measured and predicted phases of these elements, in the same method. Most of those were relaxed by a learned potential and then loosely by DFT, which in a few left the potential's cell as it was.", "A label such as P1 counts that element's sites, in the structure's order.", "The formation energy is relative to fcc Sr (ferromagnetic in r²SCAN, unlike the real metal; the moments lower that metal by about 8 meV per Sr atom), hcp Cd, black P (measured enthalpies usually start from red P or else from white P, which lies higher) and O₂ molecules.", "Our list of phases has no other structure of this formula, so none was compared.", "The gap in r²SCAN is typically 20 to 30% too narrow, by our tests."], "structure": {"cell": {"a": 5.447, "b": 8.568, "c": 14.009, "beta": 112.87}, "sites": [["Sr", "4e", 0.0115, 0.1723, 0.2293], ["Cd", "4e", 0.2824, 0.6419, 0.5953], ["P", "4e", 0.3236, 0.2149, 0.0251], ["P", "4e", 0.4317, 0.0314, 0.6727], ["O", "4e", 0.1307, 0.208, 0.9126], ["O", "4e", 0.219, 0.1172, 0.0932], ["O", "4e", 0.2281, 0.0564, 0.7205], ["O", "4e", 0.3028, 0.6111, 0.7652], ["O", "4e", 0.3162, 0.1065, 0.5582], ["O", "4e", 0.3899, 0.672, 0.4567], ["O", "4e", 0.4848, 0.6382, 0.1572]], "relaxed_in": "r²SCAN", "before_relaxation": {"source": "a calculated one from the Materials Project", "space_group": "P2_1/c", "cell": {"a": 5.508, "b": 8.672, "c": 14.248, "beta": 112.57}, "sites": [["Sr", "4e", 0.0129, 0.1758, 0.2299], ["Cd", "4e", 0.2804, 0.6446, 0.5936], ["P", "4e", 0.3239, 0.2164, 0.0267], ["P", "4e", 0.4331, 0.0312, 0.6751], ["O", "4e", 0.1318, 0.2133, 0.9155], ["O", "4e", 0.2197, 0.1164, 0.0934], ["O", "4e", 0.2269, 0.0534, 0.7215], ["O", "4e", 0.304, 0.6117, 0.7631], ["O", "4e", 0.3179, 0.1067, 0.5619], ["O", "4e", 0.3908, 0.6745, 0.4565], ["O", "4e", 0.49, 0.637, 0.159]]}}, "values": {"formation_energy_eV_per_atom": -2.585, "energy_above_hull_meV_per_atom": 0, "cohesive_energy_eV_per_atom": 5.27, "band_gap_eV": 4.51, "gap_is_direct": true, "least_direct_gap_eV": 4.51, "density_g_per_cm3": 4.12, "volume_Å3_per_atom": 13.69, "magnetic_order": "none", "dimensions_of_bonding": 3, "is_polar": false, "nearest_neighbours_Å": {"P–O": 1.51, "Cd–O": 2.18, "Sr–O": 2.55}, "neighbours": {"Sr": "8 O at 2.55 to 2.84 Å", "Cd": "7 O (5 at 2.18 to 2.35 and 2 at 2.98 to 2.99 Å) [1 more O at 3.29 Å]", "P1 and P2": "4 O at 1.51 to 1.61 Å", "O1, O6 and O7": "1 P at 1.51 to 1.53 Å, 1 Cd at 2.18 to 2.28 Å (P–O–Cd 109 to 142°) and 1 Sr at 2.60 to 2.67 Å", "O2": "1 P at 1.54 Å, 2 Cd at 2.25 and 2.98 Å and 1 Sr at 2.61 Å", "O3": "1 P at 1.52 Å, 2 Sr at 2.60 and 2.63 Å and 1 Cd at 2.99 Å", "O4": "1 P at 1.53 Å, 1 Cd at 2.35 Å and 2 Sr at 2.55 and 2.84 Å", "O5": "2 P at 1.60 and 1.61 Å (129° apart)"}, "shortest_distances_of_other_pairs_Å": {"Cd–P": 3.13, "Sr–Cd": 3.77}, "lowest_mixture_of_other_formulas": [{"formula": "Cd2P2O7", "space_group": "P-1", "share_of_atoms": 0.5, "formation_energy_eV_per_atom": -2.128, "structure_is_from": "the Materials Project"}, {"formula": "Sr2P2O7", "space_group": "Pnma", "share_of_atoms": 0.5, "formation_energy_eV_per_atom": -3.023, "structure_is_from": "the Materials Project"}], "energy_above_that_mixture_meV_per_atom": -10}, "notes_on_the_results": {"notes": ["Through its 8 O, Sr shares edges with 2 Sr, 4 Cd and 1 P, and corners with 1 Cd and 6 P. Through its 7 O, Cd shares edges with 4 Sr, 1 Cd and 2 P, and corners with 1 Sr and 3 P. Through its 4 O, P1 shares an edge with 1 Cd, and corners with 3 Sr, 2 Cd and 1 P (P–O–P 129°). Through its 4 O, P2 shares edges with 1 Sr and 1 Cd, and corners with 3 Sr, 1 Cd and 1 P (P–O–P 129°).", "The relaxed crystal is itself among the listed phases, one from the Materials Project, and the Materials Project or the COD lists a sample in its space group.", "No moments survive from a start with parallel spins.", "The band gap is direct, at Γ."]}, "run_times": {"relaxation_and_ground_state": ["The learned potential PET-MAD, first guess at the structure, which DFT may not use (44 atoms): 17 s on 4 vCPUs (AMD EPYC).", "r²SCAN single point, 2 runs (44 atoms): 16 s (20 k-points, spin-polarised) and 18 s (60 k-points) on 16 vCPUs (AMD EPYC).", "r²SCAN relaxation (44 atoms, 20 k-points, 7 steps): 24 s on 16 vCPUs (AMD EPYC).", "r²SCAN single point with band energies, 2 runs (44 atoms, 20 k-points): 11 s (bands at 5 k-points) and 27 s (bands at 53 k-points) on 16 vCPUs (AMD EPYC).", "Together these used 27 vCPU-minutes."]}}